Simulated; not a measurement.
{"formula": "UO2Cl2", "space_group": "Pnma", "property": "refractive index and optical absorption", "method": {"name": "r²SCAN with spin–orbit coupling, by independent particles, with the shift that would give HSE06's gap without the coupling, and without excitons, local fields or phonons", "program": "dft", "known_error": "In our tests it missed 15 measured gaps of compounds of Tl, Pb or Bi by 0.4 eV on average, mostly too low, and eight refractive indices were 4% too high."}, "notes": ["Each transition is smeared by 0.1 eV, which limits how well an onset is placed.", "The onsets share the error of HSE06's gap.", "The remaining notes are on the crystal's structure and ground state.", "Where empty 5f levels set the gap, that in r²SCAN can be far narrower than a hybrid functional's, and we haven't tested it against measurement.", "With spin–orbit coupling a gap in r²SCAN is usually too narrow, so it needn't be nearer the real one than the gap without."], "caution": "Some of these results are doubtful; see the notes after them.", "values": {"refractive_index_at_long_wavelengths": 1.97, "electronic_permittivity": 3.89, "refractive_index_at_589_nm": 2.07, "refractive_index_at_589_nm_by_polarisation": {"along a": 1.97, "along b": 2.25, "along c": 1.98}, "birefringence_at_long_wavelengths": 0.182, "birefringence_at_589_nm": 0.284, "abbe_number": 10, "onset_of_direct_absorption_at_1_per_μm_eV": 3.09, "onset_above_band_gap_eV": 0.0, "onset_of_direct_absorption_at_10_per_μm_eV": 3.17, "direct_absorption_at_589_nm_per_μm": 0, "efficiency_of_an_ideal_solar_cell_0.5_μm_thick_by_direct_absorption_percent": 3.6}, "structure": {"cell": {"a": 5.792, "b": 8.471, "c": 8.79}, "sites": [["U", "4c", 0.0665, 0.25, 0.0699], ["O", "4c", 0.2999, 0.25, 0.9449], ["O", "4c", 0.3334, 0.25, 0.2908], ["Cl", "8d", 0.1824, 0.558, 0.1256]], "relaxed_in": "r²SCAN", "starting_structure": "a measured one from the Crystallography Open Database"}, "ground_state": {"method": "r²SCAN", "program": "dft", "energy_above_hull_meV_per_atom": 0, "magnetic_order": "none"}, "notes_on_the_results": {"notes": ["Every transition is moved up by 1.30 eV, which without the coupling would make the least direct gap 3.43 eV, as in HSE06. The coupling narrows r²SCAN's least direct gap by 0.35 eV, to 1.79 eV, which the shift makes 3.09 eV. It narrows r²SCAN's band gap by 0.35 eV, and the same change turns the 3.43 eV in HSE06 into 3.09 eV.", "The polarisations' onsets lie close together: their spread, from where one reaches 1 per μm to where all do, is 0.02 eV.", "Up to 10 eV, the mean ε₂, smoothed, has peaks of 2.7 at 3.5 eV, 2.4 at 4.5 eV and 1.4 at 6.2 eV.", "Sunlight (AM1.5G) offers 1.4 mA/cm² above the band gap of 3.09 eV, of which a film 500 nm thick on a mirror, with no reflection at its front, absorbs 1.4. With only the radiative loss of a perfect absorber with that gap, a film's efficiency would be 3.6%.", "Without the coupling, by the same functional and shift, absorption would reach 1 per μm at 3.43 eV, which is at its band gap of 3.43 eV; the spread between polarisations would be 0.09 eV; the index at 589 nm would be 2.07; the Abbe number would be 12.4; a film's efficiency would be 1.5%.", "With an empty 5f shell, the real absorption can begin far under HSE06's gap. UO₃'s begins about 1 eV under it (Wei et al., Chem. Sci. 16, 6744, 2025), and uranyl salts absorb from 2.5 eV (Skrodzki et al., Sci. Rep. 8, 11629, 2018), though our HSE06 gives UO₂F₂ a gap of 5.0 eV. r²SCAN misplaces the f levels of uranium, so the transitions from or to them are unreliable.", "A uranyl group also absorbs light from about 2.5 eV (Skrodzki et al., 2018, Sci. Rep. 8, 11629), by an excitation within the group, which a band gap leaves out."]}, "run_times": {"this_property": ["r²SCAN single point (20 atoms, 24 k-points): 41 s on 4 vCPUs (AMD EPYC).", "HSE06 single point with band energies (20 atoms, 36 k-points, bands at 8 k-points): 3.8 min on 16 vCPUs (AMD EPYC).", "r²SCAN+SOC single point with band energies (20 atoms, 24 k-points, with a search for the band edges over many further k-points): 6.0 min on 16 vCPUs (AMD EPYC).", "r²SCAN+SOC single point with independent-particle optics (20 atoms, 54 k-points, 1,458-point k-mesh for the optics, 260 empty bands): 80 min on 32 vCPUs (AMD EPYC).", "r²SCAN single point with independent-particle optics (20 atoms, 54 k-points, 1,458-point k-mesh for the optics, 130 empty bands): 4.1 min on 16 vCPUs (AMD EPYC).", "r²SCAN single point with independent-particle optics (20 atoms, 54 k-points, 130 empty bands): 14 min on 4 vCPUs (AMD EPYC).", "Together these used 47 vCPU-hours."]}}